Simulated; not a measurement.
{"material": "amorphous Ba₀.₆Si₀.₄O₁.₄ on 4H-SiC", "family": "amorphous insulators on GaN and silicon carbide", "design": {"channel": "4H-SiC", "host": "Ba", "guest": "Si", "share": 0.4, "nitrogen": 0}, "what": "one periodic stack of amorphous Ba₀.₆Si₀.₄O₁.₄ and 4H-SiC(0001), with two interfaces", "formula": "Ba24C120H24O68Si136", "method": "Quenched from the melt with the learned potential PET-MAD, and partly relaxed in r²SCAN with the channel's inner planes held. The barriers use this stack's line-up, HSE06 edges for the channel, and dielectric-dependent PBE0 edges for the vibrating glass. The channel is two mirrored halves, whose backs are capped with hydrogen and face each other across a gap.", "check_against_measurements": {"summary": "Barriers for holes were compared with 18 photoemission values from three groups, mostly of simple oxides on GaN. A change of insulator within one group's values was 0.63 eV off, against 1.03 eV for predicting no change, but among the metal oxides alone it was hardly better than predicting no change. Barriers for electrons failed the same check (1.6 eV off, no better than no change), and oxynitrides, the interface's own dipole and the other properties are unchecked.", "properties": {"barrier for holes": {"bar": "missed, with an error in a change of 0.63 eV, where 0.5 was allowed and predicting no change gives 1.03", "least_change_taken_as_resolved": "0.65 eV"}}, "failed": {"barrier for electrons": "an error in a change of 1.63 eV, against a bar of 0.50 and 1.60 for predicting no change"}}, "known_limit": "Against 12 measured cases on GaN and SiC, ten of this method's conduction edges were within about 0.8 eV, as often high as low. MgO's was about 3 eV too low, and that of an oxide of Al and Ti 1.5 eV too high. So a change in the barrier for electrons between insulators was no better than predicting none.", "caveats": ["By our own rule, a cell is partly crystallised if its cations' strongest Bragg peak is over half a perfect crystal's. Glassy ones have 0.15 to 0.4 of it, and some lie between.", "The hybrid's gaps of these glasses can miss those of real films by about 2 eV either way. Silica's is 9.9 eV against a measured 8.9 (Afanas'ev and Stesmans, 2000), and MgO's barriers on GaN are 2.3 eV for holes and 0.1 for electrons, against a measured 1.2 and 2.8 (Supardan and colleagues, 2019)."], "quench_ps": 13.8, "partly_crystallised": false, "strongest_bragg_peak_of_the_cations": 0.197, "barriers_ev": {"electrons": 1.407, "holes": 1.735}, "r2scan_gap_at_one_k_point_ev": 1.974, "largest_force_left_ev_angstrom": 0.248, "structure_from_learned_potential": {"lattice_angstrom": [[9.228, 5.328, 0.0], [-9.228, 5.328, 0.0], [0.0, 0.0, 49.625]], "sites_fractional": [["Si", 0.9985, 0.4951, 0.5536], ["Si", 0.1736, 0.8341, 0.5541], ["Si", 0.0035, 0.0, 0.5548], ["Si", 0.1645, 0.3326, 0.554], ["Si", 0.3349, 0.6647, 0.543], ["Si", 0.337, 0.1664, 0.5551], ["Si", 0.5058, 0.5025, 0.5501], ["Si", 0.6714, 0.834, 0.551], ["Si", 0.501, 0.0024, 0.5534], ["Si", 0.675, 0.3369, 0.5545], ["Si", 0.8361, 0.67, 0.5509], ["Si", 0.8322, 0.1652, 0.5527], ["C", 0.166, 0.6632, 0.5401], ["C", 0.3349, 0.0004, 0.5401], ["C", 0.1695, 0.1677, 0.5412], ["C", 0.3352, 0.4972, 0.539], ["C", 0.5027, 0.8342, 0.5395], ["C", 0.5052, 0.3341, 0.5409], ["C", 0.6697, 0.6684, 0.5377], ["C", 0.8362, 0.9995, 0.5398], ["C", 0.6666, 0.1684, 0.54], ["C", 0.8368, 0.5019, 0.5401], ["C", 0.0055, 0.8343, 0.5404], ["C", 0.0005, 0.3331, 0.5398], ["Si", 0.165, 0.6659, 0.501], ["Si", 0.3332, 0.0009, 0.5022], ["Si", 0.1666, 0.1662, 0.5027], ["Si", 0.3331, 0.4981, 0.5005], ["Si", 0.5015, 0.8349, 0.5007], ["Si", 0.5012, 0.3325, 0.5022], ["Si", 0.6678, 0.6672, 0.5005], ["Si", 0.8347, 0.0002, 0.5019], ["Si", 0.6662, 0.1677, 0.5021], ["Si", 0.8334, 0.4994, 0.5018], ["Si", 0.0016, 0.8345, 0.5021], ["Si", 0.9996, 0.3328, 0.502], ["C", 0.1667, 0.5, 0.4889], ["C", 0.3333, 0.8333, 0.4889], ["C", 0.1667, 1.0, 0.4889], ["C", 0.3333, 0.3333, 0.4889], ["C", 0.5, 0.6667, 0.4889], ["C", 0.5, 0.1667, 0.4889], ["C", 0.6667, 0.5, 0.4889], ["C", 0.8333, 0.8333, 0.4889], ["C", 0.6667, 1.0, 0.4889], ["C", 0.8333, 0.3333, 0.4889], ["C", 0.0, 0.6667, 0.4889], ["C", 0.0, 0.1667, 0.4889], ["Si", 0.1667, 0.5, 0.4507], ["Si", 0.3333, 0.8333, 0.4507], ["Si", 0.1667, 1.0, 0.4507], ["Si", 0.3333, 0.3333, 0.4507], ["Si", 0.5, 0.6667, 0.4507], ["Si", 0.5, 0.1667, 0.4507], ["Si", 0.6667, 0.5, 0.4507], ["Si", 0.8333, 0.8333, 0.4507], ["Si", 0.6667, 1.0, 0.4507], ["Si", 0.8333, 0.3333, 0.4507], ["Si", 0.0, 0.6667, 0.4507], ["Si", 0.0, 0.1667, 0.4507], ["C", 0.1667, 0.6667, 0.438], ["C", 0.3333, 0.0, 0.438], ["C", 0.1667, 0.1667, 0.438], ["C", 0.3333, 0.5, 0.438], ["C", 0.5, 0.8333, 0.438], ["C", 0.5, 0.3333, 0.438], ["C", 0.6667, 0.6667, 0.438], ["C", 0.8333, 0.0, 0.438], ["C", 0.6667, 0.1667, 0.438], ["C", 0.8333, 0.5, 0.438], ["C", 0.0, 0.8333, 0.438], ["C", 0.0, 0.3333, 0.438], ["Si", 0.1667, 0.6667, 0.4], ["Si", 0.3333, 0.0, 0.4], ["Si", 0.1667, 0.1667, 0.4], ["Si", 0.3333, 0.5, 0.4], ["Si", 0.5, 0.8333, 0.4], ["Si", 0.5, 0.3333, 0.4], ["Si", 0.6667, 0.6667, 0.4], ["Si", 0.8333, 0.0, 0.4], ["Si", 0.6667, 0.1667, 0.4], ["Si", 0.8333, 0.5, 0.4], ["Si", 0.0, 0.8333, 0.4], ["Si", 0.0, 0.3333, 0.4], ["C", 1.0, 0.5, 0.3874], ["C", 0.1667, 0.8333, 0.3874], ["C", 0.0, 0.0, 0.3874], ["C", 0.1667, 0.3333, 0.3874], ["C", 0.3333, 0.6667, 0.3874], ["C", 0.3333, 0.1667, 0.3874], ["C", 0.5, 0.5, 0.3874], ["C", 0.6667, 0.8333, 0.3874], ["C", 0.5, 1.0, 0.3874], ["C", 0.6667, 0.3333, 0.3874], ["C", 0.8333, 0.6667, 0.3874], ["C", 0.8333, 0.1667, 0.3874], ["Si", 1.0, 0.5, 0.3493], ["Si", 0.1667, 0.8333, 0.3493], ["Si", 0.0, 0.0, 0.3493], ["Si", 0.1667, 0.3333, 0.3493], ["Si", 0.3333, 0.6667, 0.3493], ["Si", 0.3333, 0.1667, 0.3493], ["Si", 0.5, 0.5, 0.3493], ["Si", 0.6667, 0.8333, 0.3493], ["Si", 0.5, 1.0, 0.3493], ["Si", 0.6667, 0.3333, 0.3493], ["Si", 0.8333, 0.6667, 0.3493], ["Si", 0.8333, 0.1667, 0.3493], ["C", 0.1667, 0.6667, 0.3366], ["C", 0.3333, 0.0, 0.3366], ["C", 0.1667, 0.1667, 0.3366], ["C", 0.3333, 0.5, 0.3366], ["C", 0.5, 0.8333, 0.3366], ["C", 0.5, 0.3333, 0.3366], ["C", 0.6667, 0.6667, 0.3366], ["C", 0.8333, 0.0, 0.3366], ["C", 0.6667, 0.1667, 0.3366], ["C", 0.8333, 0.5, 0.3366], ["C", 0.0, 0.8333, 0.3366], ["C", 0.0, 0.3333, 0.3366], ["H", 0.1667, 0.6667, 0.315], ["H", 0.3333, 0.0, 0.315], ["H", 0.1667, 0.1667, 0.315], ["H", 0.3333, 0.5, 0.315], ["H", 0.5, 0.8333, 0.315], ["H", 0.5, 0.3333, 0.315], ["H", 0.6667, 0.6667, 0.315], ["H", 0.8333, 0.0, 0.315], ["H", 0.6667, 0.1667, 0.315], ["H", 0.8333, 0.5, 0.315], ["H", 0.0, 0.8333, 0.315], ["H", 0.0, 0.3333, 0.315], ["Si", 0.9991, 0.4981, 0.0007], ["Si", 0.1627, 0.8353, 0.9986], ["Si", 0.9989, 0.0044, 0.0016], ["Si", 0.1682, 0.3361, 0.0032], ["Si", 0.3337, 0.6678, 0.9984], ["Si", 0.3312, 0.1652, 0.002], ["Si", 0.4988, 0.4969, 0.9975], ["Si", 0.666, 0.8408, 0.998], ["Si", 0.5004, 0.006, 0.9989], ["Si", 0.6691, 0.3333, 1.0], ["Si", 0.838, 0.6687, 0.9985], ["Si", 0.8331, 0.1678, 0.0011], ["C", 0.1648, 0.6682, 0.0113], ["C", 0.3295, 0.9979, 0.0124], ["C", 0.1668, 0.1678, 0.0146], ["C", 0.3365, 0.5027, 0.0125], ["C", 0.4985, 0.8362, 0.0118], ["C", 0.5014, 0.3323, 0.0118], ["C", 0.6677, 0.6682, 0.01], ["C", 0.8328, 0.0024, 0.0129], ["C", 0.668, 0.1688, 0.0132], ["C", 0.8335, 0.5015, 0.0125], ["C", 0.9988, 0.8357, 0.0122], ["C", 0.0001, 0.3342, 0.0138], ["Si", 0.1667, 0.6674, 0.0501], ["Si", 0.3324, 0.9988, 0.0506], ["Si", 0.1667, 0.1666, 0.0518], ["Si", 0.3349, 0.5014, 0.0506], ["Si", 0.4997, 0.8337, 0.0499], ["Si", 0.5007, 0.3335, 0.0505], ["Si", 0.6667, 0.6669, 0.0494], ["Si", 0.8327, 0.0001, 0.0509], ["Si", 0.6666, 0.1668, 0.0509], ["Si", 0.8331, 0.5004, 0.0507], ["Si", 0.9997, 0.8334, 0.0506], ["Si", 0.9998, 0.3335, 0.0515], ["C", 0.1667, 0.5, 0.0633], ["C", 0.3333, 0.8333, 0.0633], ["C", 0.1667, 1.0, 0.0633], ["C", 0.3333, 0.3333, 0.0633], ["C", 0.5, 0.6667, 0.0633], ["C", 0.5, 0.1667, 0.0633], ["C", 0.6667, 0.5, 0.0633], ["C", 0.8333, 0.8333, 0.0633], ["C", 0.6667, 1.0, 0.0633], ["C", 0.8333, 0.3333, 0.0633], ["C", 0.0, 0.6667, 0.0633], ["C", 0.0, 0.1667, 0.0633], ["Si", 0.1667, 0.5, 0.1015], ["Si", 0.3333, 0.8333, 0.1015], ["Si", 0.1667, 1.0, 0.1015], ["Si", 0.3333, 0.3333, 0.1015], ["Si", 0.5, 0.6667, 0.1015], ["Si", 0.5, 0.1667, 0.1015], ["Si", 0.6667, 0.5, 0.1015], ["Si", 0.8333, 0.8333, 0.1015], ["Si", 0.6667, 1.0, 0.1015], ["Si", 0.8333, 0.3333, 0.1015], ["Si", 0.0, 0.6667, 0.1015], ["Si", 0.0, 0.1667, 0.1015], ["C", 0.1667, 0.6667, 0.1142], ["C", 0.3333, 0.0, 0.1142], ["C", 0.1667, 0.1667, 0.1142], ["C", 0.3333, 0.5, 0.1142], ["C", 0.5, 0.8333, 0.1142], ["C", 0.5, 0.3333, 0.1142], ["C", 0.6667, 0.6667, 0.1142], ["C", 0.8333, 0.0, 0.1142], ["C", 0.6667, 0.1667, 0.1142], ["C", 0.8333, 0.5, 0.1142], ["C", 0.0, 0.8333, 0.1142], ["C", 0.0, 0.3333, 0.1142], ["Si", 0.1667, 0.6667, 0.1522], ["Si", 0.3333, 0.0, 0.1522], ["Si", 0.1667, 0.1667, 0.1522], ["Si", 0.3333, 0.5, 0.1522], ["Si", 0.5, 0.8333, 0.1522], ["Si", 0.5, 0.3333, 0.1522], ["Si", 0.6667, 0.6667, 0.1522], ["Si", 0.8333, 0.0, 0.1522], ["Si", 0.6667, 0.1667, 0.1522], ["Si", 0.8333, 0.5, 0.1522], ["Si", 0.0, 0.8333, 0.1522], ["Si", 0.0, 0.3333, 0.1522], ["C", 1.0, 0.5, 0.1648], ["C", 0.1667, 0.8333, 0.1648], ["C", 0.0, 0.0, 0.1648], ["C", 0.1667, 0.3333, 0.1648], ["C", 0.3333, 0.6667, 0.1648], ["C", 0.3333, 0.1667, 0.1648], ["C", 0.5, 0.5, 0.1648], ["C", 0.6667, 0.8333, 0.1648], ["C", 0.5, 1.0, 0.1648], ["C", 0.6667, 0.3333, 0.1648], ["C", 0.8333, 0.6667, 0.1648], ["C", 0.8333, 0.1667, 0.1648], ["Si", 1.0, 0.5, 0.2029], ["Si", 0.1667, 0.8333, 0.2029], ["Si", 0.0, 0.0, 0.2029], ["Si", 0.1667, 0.3333, 0.2029], ["Si", 0.3333, 0.6667, 0.2029], ["Si", 0.3333, 0.1667, 0.2029], ["Si", 0.5, 0.5, 0.2029], ["Si", 0.6667, 0.8333, 0.2029], ["Si", 0.5, 1.0, 0.2029], ["Si", 0.6667, 0.3333, 0.2029], ["Si", 0.8333, 0.6667, 0.2029], ["Si", 0.8333, 0.1667, 0.2029], ["C", 0.1667, 0.6667, 0.2157], ["C", 0.3333, 0.0, 0.2157], ["C", 0.1667, 0.1667, 0.2157], ["C", 0.3333, 0.5, 0.2157], ["C", 0.5, 0.8333, 0.2157], ["C", 0.5, 0.3333, 0.2157], ["C", 0.6667, 0.6667, 0.2157], ["C", 0.8333, 0.0, 0.2157], ["C", 0.6667, 0.1667, 0.2157], ["C", 0.8333, 0.5, 0.2157], ["C", 0.0, 0.8333, 0.2157], ["C", 0.0, 0.3333, 0.2157], ["H", 0.1667, 0.6667, 0.2372], ["H", 0.3333, 0.0, 0.2372], ["H", 0.1667, 0.1667, 0.2372], ["H", 0.3333, 0.5, 0.2372], ["H", 0.5, 0.8333, 0.2372], ["H", 0.5, 0.3333, 0.2372], ["H", 0.6667, 0.6667, 0.2372], ["H", 0.8333, 0.0, 0.2372], ["H", 0.6667, 0.1667, 0.2372], ["H", 0.8333, 0.5, 0.2372], ["H", 0.0, 0.8333, 0.2372], ["H", 0.0, 0.3333, 0.2372], ["O", 0.017, 0.033, 0.9683], ["Si", 0.414, 0.1229, 0.8672], ["Ba", 0.5007, 0.5931, 0.73], ["O", 0.6096, 0.9324, 0.6389], ["O", 0.6451, 0.6558, 0.6282], ["O", 0.9526, 0.845, 0.9232], ["Si", 0.1565, 0.1474, 0.732], ["O", 0.052, 0.6644, 0.9228], ["Si", 0.8345, 0.3272, 0.9541], ["O", 0.8244, 0.1647, 0.5843], ["O", 0.3912, 0.509, 0.6788], ["O", 0.4378, 0.6842, 0.9062], ["O", 0.0755, 0.1962, 0.8714], ["Si", 0.8541, 0.428, 0.6094], ["O", 0.8252, 0.9236, 0.8488], ["O", 0.9263, 0.8393, 0.6857], ["O", 0.183, 0.8168, 0.586], ["Si", 0.6672, 0.6681, 0.597], ["O", 0.473, 0.9217, 0.7992], ["O", 0.1767, 0.2005, 0.9263], ["O", 0.3047, 0.1637, 0.9687], ["O", 0.8455, 0.0641, 0.8034], ["O", 0.6941, 0.3369, 0.966], ["Si", 0.8653, 0.926, 0.7025], ["Ba", 0.4682, 0.2746, 0.9261], ["O", 0.9942, 0.0788, 0.7177], ["O", 0.9813, 0.6474, 0.8495], ["O", 0.435, 0.7228, 0.7652], ["O", 0.259, 0.6372, 0.8068], ["O", 0.4156, 0.2835, 0.6685], ["Ba", 0.3917, 0.7409, 0.6091], ["O", 0.354, 0.173, 0.5873], ["Si", 0.8644, 0.9305, 0.8167], ["Ba", 0.3769, 0.865, 0.9321], ["Si", 0.4662, 0.6057, 0.8805], ["O", 0.4999, 0.0347, 0.9674], ["O", 0.3283, 0.003, 0.8437], ["Si", 0.3437, 0.7726, 0.785], ["O", 0.8638, 0.5555, 0.6283], ["Ba", 0.5505, 0.1408, 0.6253], ["Si", 0.6159, 0.9411, 0.6713], ["O", 0.3732, 0.0372, 0.8961], ["O", 0.3024, 0.4565, 0.8769], ["O", 0.7457, 0.261, 0.7351], ["Si", 0.7888, 0.4321, 0.7316], ["O", 0.5864, 0.0688, 0.6803], ["Ba", 0.6956, 0.9929, 0.7584], ["Si", 0.2988, 0.3269, 0.6798], ["Ba", 0.7243, 0.5727, 0.6713], ["O", 0.6623, 0.81, 0.5843], ["O", 0.2153, 0.0347, 0.7341], ["Si", 0.2382, 0.2986, 0.8607], ["O", 0.263, 0.3326, 0.8286], ["O", 0.3414, 0.2299, 0.8701], ["O", 0.703, 0.3562, 0.5882], ["Ba", 0.277, 0.0663, 0.7923], ["O", 0.0005, 0.9904, 0.5872], ["O", 0.4951, 0.4777, 0.9652], ["O", 0.9875, 0.4946, 0.5867], ["O", 0.8374, 0.187, 0.9677], ["Ba", 0.8024, 0.4866, 0.8812], ["O", 0.5882, 0.2191, 0.8636], ["O", 0.1638, 0.3176, 0.97], ["O", 0.6763, 0.8669, 0.9662], ["O", 0.1449, 0.8379, 0.965], ["O", 0.7549, 0.7793, 0.8008], ["Ba", 0.9489, 0.6816, 0.798], ["O", 0.8364, 0.3046, 0.6307], ["Ba", 0.8978, 0.0922, 0.6229], ["O", 0.5037, 0.7828, 0.6857], ["O", 0.2414, 0.6029, 0.706], ["Ba", 0.9429, 0.3149, 0.6843], ["Ba", 0.3406, 0.348, 0.6189], ["O", 0.7473, 0.8338, 0.7255], ["Ba", 0.053, 0.9232, 0.8687], ["O", 0.8804, 0.4958, 0.7029], ["Ba", 0.4896, 0.5943, 0.8104], ["Ba", 0.6321, 0.0057, 0.8406], ["Ba", 0.6571, 0.6863, 0.9354], ["Ba", 0.105, 0.7363, 0.7226], ["O", 0.0296, 0.9553, 0.8138], ["O", 0.8471, 0.3182, 0.9223], ["O", 0.2702, 0.286, 0.7122], ["Si", 0.3395, 0.6373, 0.6796], ["O", 0.8119, 0.6737, 0.584], ["O", 0.9794, 0.4686, 0.9675], ["O", 0.1661, 0.2201, 0.7611], ["O", 0.2229, 0.8087, 0.7727], ["Si", 0.0061, 0.7559, 0.9424], ["Ba", 0.4803, 0.1741, 0.7112], ["Ba", 0.074, 0.3179, 0.7955], ["O", 0.4987, 0.9851, 0.5853], ["O", 0.5851, 0.5564, 0.8869], ["Ba", 0.2428, 0.7227, 0.8536], ["O", 0.27, 0.6481, 0.6521], ["O", 0.786, 0.9913, 0.6816], ["Si", 0.1655, 0.1749, 0.9578], ["O", 0.8943, 0.5382, 0.7553], ["O", 0.1539, 0.2684, 0.6623], ["O", 0.5214, 0.5294, 0.5832], ["O", 0.1774, 0.3575, 0.5858], ["Ba", 0.0332, 0.8201, 0.6219], ["O", 0.4911, 0.7063, 0.8541], ["Ba", 0.1795, 0.4851, 0.9286], ["O", 0.6391, 0.4412, 0.7271], ["O", 0.323, 0.6577, 0.9662], ["O", 0.8661, 0.6715, 0.9651], ["Ba", 0.9086, 0.082, 0.9141]]}, "structure_after_r2scan": {"lattice_angstrom": [[9.228, 5.328, 0.0], [-9.228, 5.328, 0.0], [0.0, 0.0, 49.625]], "sites_fractional": [["Si", 0.9952, 0.4927, 0.5541], ["Si", 0.1717, 0.833, 0.5543], ["Si", 0.0039, 0.0009, 0.5557], ["Si", 0.1664, 0.34, 0.5531], ["Si", 0.3343, 0.6642, 0.543], ["Si", 0.3372, 0.1645, 0.5543], ["Si", 0.5048, 0.5014, 0.5514], ["Si", 0.6697, 0.8324, 0.5506], ["Si", 0.5002, 0.9988, 0.5532], ["Si", 0.6719, 0.3332, 0.5539], ["Si", 0.8347, 0.6682, 0.5508], ["Si", 0.8335, 0.1644, 0.5527], ["C", 0.1645, 0.6618, 0.5405], ["C", 0.3341, 0.9983, 0.54], ["C", 0.1696, 0.1697, 0.5418], ["C", 0.3381, 0.4992, 0.5385], ["C", 0.5022, 0.8331, 0.5389], ["C", 0.504, 0.3337, 0.541], ["C", 0.668, 0.6662, 0.538], ["C", 0.836, 0.9981, 0.54], ["C", 0.6662, 0.1659, 0.54], ["C", 0.835, 0.5004, 0.5401], ["C", 0.0044, 0.8342, 0.5408], ["C", 0.9992, 0.3331, 0.5394], ["Si", 0.1647, 0.6654, 0.5011], ["Si", 0.3331, 0.0003, 0.5022], ["Si", 0.1663, 0.1664, 0.5029], ["Si", 0.3341, 0.4987, 0.5003], ["Si", 0.5012, 0.8344, 0.5005], ["Si", 0.5011, 0.333, 0.5023], ["Si", 0.6672, 0.6664, 0.5008], ["Si", 0.8348, 0.9998, 0.502], ["Si", 0.666, 0.167, 0.5022], ["Si", 0.8332, 0.4991, 0.5019], ["Si", 0.0015, 0.8347, 0.5024], ["Si", 0.9991, 0.3328, 0.5019], ["C", 0.1667, 0.5, 0.4889], ["C", 0.3333, 0.8333, 0.4889], ["C", 0.1667, 1.0, 0.4889], ["C", 0.3333, 0.3333, 0.4889], ["C", 0.5, 0.6667, 0.4889], ["C", 0.5, 0.1667, 0.4889], ["C", 0.6667, 0.5, 0.4889], ["C", 0.8333, 0.8333, 0.4889], ["C", 0.6667, 1.0, 0.4889], ["C", 0.8333, 0.3333, 0.4889], ["C", 0.0, 0.6667, 0.4889], ["C", 0.0, 0.1667, 0.4889], ["Si", 0.1667, 0.5, 0.4507], ["Si", 0.3333, 0.8333, 0.4507], ["Si", 0.1667, 1.0, 0.4507], ["Si", 0.3333, 0.3333, 0.4507], ["Si", 0.5, 0.6667, 0.4507], ["Si", 0.5, 0.1667, 0.4507], ["Si", 0.6667, 0.5, 0.4507], ["Si", 0.8333, 0.8333, 0.4507], ["Si", 0.6667, 1.0, 0.4507], ["Si", 0.8333, 0.3333, 0.4507], ["Si", 0.0, 0.6667, 0.4507], ["Si", 0.0, 0.1667, 0.4507], ["C", 0.1667, 0.6667, 0.438], ["C", 0.3333, 0.0, 0.438], ["C", 0.1667, 0.1667, 0.438], ["C", 0.3333, 0.5, 0.438], ["C", 0.5, 0.8333, 0.438], ["C", 0.5, 0.3333, 0.438], ["C", 0.6667, 0.6667, 0.438], ["C", 0.8333, 0.0, 0.438], ["C", 0.6667, 0.1667, 0.438], ["C", 0.8333, 0.5, 0.438], ["C", 0.0, 0.8333, 0.438], ["C", 0.0, 0.3333, 0.438], ["Si", 0.1667, 0.6667, 0.4], ["Si", 0.3333, 0.0, 0.4], ["Si", 0.1667, 0.1667, 0.4], ["Si", 0.3333, 0.5, 0.4], ["Si", 0.5, 0.8333, 0.4], ["Si", 0.5, 0.3333, 0.4], ["Si", 0.6667, 0.6667, 0.4], ["Si", 0.8333, 0.0, 0.4], ["Si", 0.6667, 0.1667, 0.4], ["Si", 0.8333, 0.5, 0.4], ["Si", 0.0, 0.8333, 0.4], ["Si", 0.0, 0.3333, 0.4], ["C", 1.0, 0.5, 0.3874], ["C", 0.1667, 0.8333, 0.3874], ["C", 0.0, 0.0, 0.3874], ["C", 0.1667, 0.3333, 0.3874], ["C", 0.3333, 0.6667, 0.3874], ["C", 0.3333, 0.1667, 0.3874], ["C", 0.5, 0.5, 0.3874], ["C", 0.6667, 0.8333, 0.3874], ["C", 0.5, 1.0, 0.3874], ["C", 0.6667, 0.3333, 0.3874], ["C", 0.8333, 0.6667, 0.3874], ["C", 0.8333, 0.1667, 0.3874], ["Si", 1.0, 0.5, 0.3493], ["Si", 0.1667, 0.8333, 0.3493], ["Si", 0.0, 0.0, 0.3493], ["Si", 0.1667, 0.3333, 0.3493], ["Si", 0.3333, 0.6667, 0.3493], ["Si", 0.3333, 0.1667, 0.3493], ["Si", 0.5, 0.5, 0.3493], ["Si", 0.6667, 0.8333, 0.3493], ["Si", 0.5, 1.0, 0.3493], ["Si", 0.6667, 0.3333, 0.3493], ["Si", 0.8333, 0.6667, 0.3493], ["Si", 0.8333, 0.1667, 0.3493], ["C", 0.1667, 0.6667, 0.3366], ["C", 0.3333, 0.0, 0.3366], ["C", 0.1667, 0.1667, 0.3366], ["C", 0.3333, 0.5, 0.3366], ["C", 0.5, 0.8333, 0.3366], ["C", 0.5, 0.3333, 0.3366], ["C", 0.6667, 0.6667, 0.3366], ["C", 0.8333, 0.0, 0.3366], ["C", 0.6667, 0.1667, 0.3366], ["C", 0.8333, 0.5, 0.3366], ["C", 0.0, 0.8333, 0.3366], ["C", 0.0, 0.3333, 0.3366], ["H", 0.1667, 0.6667, 0.315], ["H", 0.3333, 0.0, 0.315], ["H", 0.1667, 0.1667, 0.315], ["H", 0.3333, 0.5, 0.315], ["H", 0.5, 0.8333, 0.315], ["H", 0.5, 0.3333, 0.315], ["H", 0.6667, 0.6667, 0.315], ["H", 0.8333, 0.0, 0.315], ["H", 0.6667, 0.1667, 0.315], ["H", 0.8333, 0.5, 0.315], ["H", 0.0, 0.8333, 0.315], ["H", 0.0, 0.3333, 0.315], ["Si", 0.9986, 0.4976, 0.0009], ["Si", 0.1604, 0.8338, 0.9987], ["Si", 0.9981, 0.0033, 0.0021], ["Si", 0.1671, 0.335, 0.0028], ["Si", 0.3322, 0.6658, 0.9977], ["Si", 0.3288, 0.1641, 0.0016], ["Si", 0.4957, 0.4931, 0.998], ["Si", 0.6669, 0.8397, 0.9978], ["Si", 0.4986, 0.0048, 0.998], ["Si", 0.6681, 0.333, 0.001], ["Si", 0.8359, 0.6662, 0.9991], ["Si", 0.8322, 0.1677, 0.0018], ["C", 0.1645, 0.6677, 0.0111], ["C", 0.3286, 0.9973, 0.0119], ["C", 0.1659, 0.1674, 0.0146], ["C", 0.3347, 0.5015, 0.0125], ["C", 0.4984, 0.8354, 0.0109], ["C", 0.4993, 0.33, 0.0122], ["C", 0.6657, 0.6663, 0.0098], ["C", 0.8318, 0.0015, 0.013], ["C", 0.6656, 0.1668, 0.0132], ["C", 0.8331, 0.5007, 0.0129], ["C", 0.9972, 0.8345, 0.0125], ["C", 0.9999, 0.3337, 0.0138], ["Si", 0.1666, 0.6672, 0.05], ["Si", 0.3323, 0.9988, 0.0504], ["Si", 0.1667, 0.1667, 0.0518], ["Si", 0.3344, 0.5011, 0.0505], ["Si", 0.4997, 0.8336, 0.0496], ["Si", 0.5001, 0.3327, 0.0506], ["Si", 0.6662, 0.6666, 0.0495], ["Si", 0.8324, 0.9999, 0.051], ["Si", 0.6659, 0.1661, 0.0509], ["Si", 0.8332, 0.5003, 0.0509], ["Si", 0.9994, 0.8332, 0.0507], ["Si", 1.0, 0.3335, 0.0514], ["C", 0.1667, 0.5, 0.0633], ["C", 0.3333, 0.8333, 0.0633], ["C", 0.1667, 1.0, 0.0633], ["C", 0.3333, 0.3333, 0.0633], ["C", 0.5, 0.6667, 0.0633], ["C", 0.5, 0.1667, 0.0633], ["C", 0.6667, 0.5, 0.0633], ["C", 0.8333, 0.8333, 0.0633], ["C", 0.6667, 1.0, 0.0633], ["C", 0.8333, 0.3333, 0.0633], ["C", 0.0, 0.6667, 0.0633], ["C", 0.0, 0.1667, 0.0633], ["Si", 0.1667, 0.5, 0.1015], ["Si", 0.3333, 0.8333, 0.1015], ["Si", 0.1667, 1.0, 0.1015], ["Si", 0.3333, 0.3333, 0.1015], ["Si", 0.5, 0.6667, 0.1015], ["Si", 0.5, 0.1667, 0.1015], ["Si", 0.6667, 0.5, 0.1015], ["Si", 0.8333, 0.8333, 0.1015], ["Si", 0.6667, 1.0, 0.1015], ["Si", 0.8333, 0.3333, 0.1015], ["Si", 0.0, 0.6667, 0.1015], ["Si", 0.0, 0.1667, 0.1015], ["C", 0.1667, 0.6667, 0.1142], ["C", 0.3333, 0.0, 0.1142], ["C", 0.1667, 0.1667, 0.1142], ["C", 0.3333, 0.5, 0.1142], ["C", 0.5, 0.8333, 0.1142], ["C", 0.5, 0.3333, 0.1142], ["C", 0.6667, 0.6667, 0.1142], ["C", 0.8333, 0.0, 0.1142], ["C", 0.6667, 0.1667, 0.1142], ["C", 0.8333, 0.5, 0.1142], ["C", 0.0, 0.8333, 0.1142], ["C", 0.0, 0.3333, 0.1142], ["Si", 0.1667, 0.6667, 0.1522], ["Si", 0.3333, 0.0, 0.1522], ["Si", 0.1667, 0.1667, 0.1522], ["Si", 0.3333, 0.5, 0.1522], ["Si", 0.5, 0.8333, 0.1522], ["Si", 0.5, 0.3333, 0.1522], ["Si", 0.6667, 0.6667, 0.1522], ["Si", 0.8333, 0.0, 0.1522], ["Si", 0.6667, 0.1667, 0.1522], ["Si", 0.8333, 0.5, 0.1522], ["Si", 0.0, 0.8333, 0.1522], ["Si", 0.0, 0.3333, 0.1522], ["C", 1.0, 0.5, 0.1648], ["C", 0.1667, 0.8333, 0.1648], ["C", 0.0, 0.0, 0.1648], ["C", 0.1667, 0.3333, 0.1648], ["C", 0.3333, 0.6667, 0.1648], ["C", 0.3333, 0.1667, 0.1648], ["C", 0.5, 0.5, 0.1648], ["C", 0.6667, 0.8333, 0.1648], ["C", 0.5, 1.0, 0.1648], ["C", 0.6667, 0.3333, 0.1648], ["C", 0.8333, 0.6667, 0.1648], ["C", 0.8333, 0.1667, 0.1648], ["Si", 1.0, 0.5, 0.2029], ["Si", 0.1667, 0.8333, 0.2029], ["Si", 0.0, 0.0, 0.2029], ["Si", 0.1667, 0.3333, 0.2029], ["Si", 0.3333, 0.6667, 0.2029], ["Si", 0.3333, 0.1667, 0.2029], ["Si", 0.5, 0.5, 0.2029], ["Si", 0.6667, 0.8333, 0.2029], ["Si", 0.5, 1.0, 0.2029], ["Si", 0.6667, 0.3333, 0.2029], ["Si", 0.8333, 0.6667, 0.2029], ["Si", 0.8333, 0.1667, 0.2029], ["C", 0.1667, 0.6667, 0.2157], ["C", 0.3333, 0.0, 0.2157], ["C", 0.1667, 0.1667, 0.2157], ["C", 0.3333, 0.5, 0.2157], ["C", 0.5, 0.8333, 0.2157], ["C", 0.5, 0.3333, 0.2157], ["C", 0.6667, 0.6667, 0.2157], ["C", 0.8333, 0.0, 0.2157], ["C", 0.6667, 0.1667, 0.2157], ["C", 0.8333, 0.5, 0.2157], ["C", 0.0, 0.8333, 0.2157], ["C", 0.0, 0.3333, 0.2157], ["H", 0.1667, 0.6667, 0.2372], ["H", 0.3333, 0.0, 0.2372], ["H", 0.1667, 0.1667, 0.2372], ["H", 0.3333, 0.5, 0.2372], ["H", 0.5, 0.8333, 0.2372], ["H", 0.5, 0.3333, 0.2372], ["H", 0.6667, 0.6667, 0.2372], ["H", 0.8333, 0.0, 0.2372], ["H", 0.6667, 0.1667, 0.2372], ["H", 0.8333, 0.5, 0.2372], ["H", 0.0, 0.8333, 0.2372], ["H", 0.0, 0.3333, 0.2372], ["O", 0.0136, 0.0313, 0.9688], ["Si", 0.4243, 0.1453, 0.8665], ["Ba", 0.4458, 0.5831, 0.7288], ["O", 0.5585, 0.9079, 0.64], ["O", 0.6834, 0.6928, 0.6286], ["O", 0.9391, 0.8357, 0.9245], ["Si", 0.1153, 0.1419, 0.7316], ["O", 0.0477, 0.6622, 0.9236], ["Si", 0.8328, 0.3292, 0.9547], ["O", 0.8354, 0.1668, 0.5843], ["O", 0.3276, 0.5067, 0.6763], ["O", 0.4377, 0.6889, 0.9082], ["O", 0.0981, 0.2253, 0.8607], ["Si", 0.837, 0.4063, 0.6092], ["O", 0.8186, 0.9344, 0.8478], ["O", 0.8842, 0.8153, 0.6902], ["O", 0.1785, 0.8137, 0.5863], ["Si", 0.6679, 0.669, 0.5973], ["O", 0.437, 0.8901, 0.8054], ["O", 0.151, 0.186, 0.9253], ["O", 0.2989, 0.1602, 0.968], ["O", 0.8246, 0.071, 0.8034], ["O", 0.693, 0.3372, 0.9671], ["Si", 0.8201, 0.9075, 0.7043], ["Ba", 0.4826, 0.2516, 0.9291], ["O", 0.9481, 0.0651, 0.7183], ["O", 0.9809, 0.6757, 0.8495], ["O", 0.409, 0.7283, 0.7646], ["O", 0.2247, 0.6149, 0.8058], ["O", 0.3806, 0.2966, 0.6676], ["Ba", 0.3577, 0.7173, 0.6079], ["O", 0.3549, 0.165, 0.5865], ["Si", 0.8562, 0.9442, 0.8157], ["Ba", 0.3536, 0.8532, 0.9314], ["Si", 0.4725, 0.6308, 0.8803], ["O", 0.4972, 0.0307, 0.9661], ["O", 0.3256, 0.0378, 0.8425], ["Si", 0.3124, 0.7598, 0.7862], ["O", 0.8372, 0.5259, 0.6293], ["Ba", 0.5247, 0.129, 0.6235], ["Si", 0.5738, 0.9283, 0.6722], ["O", 0.3998, 0.0439, 0.8933], ["O", 0.3164, 0.4765, 0.8748], ["O", 0.6714, 0.243, 0.7402], ["Si", 0.7271, 0.4152, 0.7339], ["O", 0.5676, 0.0718, 0.68], ["Ba", 0.6681, 0.9954, 0.7592], ["Si", 0.2518, 0.3251, 0.6781], ["Ba", 0.6845, 0.553, 0.6715], ["O", 0.6582, 0.8074, 0.584], ["O", 0.1767, 0.0305, 0.7327], ["Si", 0.2708, 0.3228, 0.8587], ["O", 0.3243, 0.3537, 0.8274], ["O", 0.3535, 0.2484, 0.8755], ["O", 0.6926, 0.3426, 0.5875], ["Ba", 0.269, 0.0791, 0.7904], ["O", 0.0058, 0.9962, 0.5883], ["O", 0.4871, 0.4651, 0.9659], ["O", 0.976, 0.4879, 0.5875], ["O", 0.8346, 0.1872, 0.9682], ["Ba", 0.8039, 0.5152, 0.8806], ["O", 0.5967, 0.2458, 0.8611], ["O", 0.1618, 0.3153, 0.9695], ["O", 0.6865, 0.8668, 0.9656], ["O", 0.139, 0.8365, 0.9651], ["O", 0.7537, 0.793, 0.7997], ["Ba", 0.9316, 0.6858, 0.7981], ["O", 0.8112, 0.277, 0.6299], ["Ba", 0.8334, 0.0323, 0.6225], ["O", 0.4495, 0.7787, 0.6874], ["O", 0.178, 0.5969, 0.704], ["Ba", 0.8928, 0.295, 0.6824], ["Ba", 0.27, 0.2877, 0.6165], ["O", 0.6977, 0.8221, 0.7268], ["Ba", 0.0508, 0.962, 0.8682], ["O", 0.8173, 0.4629, 0.7047], ["Ba", 0.4922, 0.6237, 0.8109], ["Ba", 0.6319, 0.0232, 0.842], ["Ba", 0.6385, 0.6624, 0.9363], ["Ba", 0.0439, 0.7218, 0.7236], ["O", 0.0256, 0.984, 0.8123], ["O", 0.8331, 0.3133, 0.923], ["O", 0.2205, 0.2798, 0.7104], ["Si", 0.2838, 0.6404, 0.6787], ["O", 0.8094, 0.6694, 0.5838], ["O", 0.9786, 0.468, 0.9676], ["O", 0.1318, 0.2168, 0.7605], ["O", 0.1994, 0.8092, 0.7748], ["Si", 0.9978, 0.7505, 0.9431], ["Ba", 0.4341, 0.1645, 0.7092], ["Ba", 0.0786, 0.305, 0.8042], ["O", 0.4974, 0.9735, 0.585], ["O", 0.6013, 0.5936, 0.8847], ["Ba", 0.2463, 0.7578, 0.8501], ["O", 0.2289, 0.6758, 0.6513], ["O", 0.7411, 0.9632, 0.6811], ["Si", 0.1602, 0.172, 0.9567], ["O", 0.8351, 0.5297, 0.7563], ["O", 0.1062, 0.2489, 0.6605], ["O", 0.5188, 0.5256, 0.5854], ["O", 0.188, 0.3911, 0.5839], ["Ba", 0.0141, 0.7855, 0.6228], ["O", 0.4885, 0.7381, 0.8558], ["Ba", 0.1738, 0.4733, 0.9266], ["O", 0.5814, 0.4295, 0.7275], ["O", 0.3223, 0.6543, 0.9655], ["O", 0.8604, 0.6646, 0.9658], ["Ba", 0.855, 0.0385, 0.9271]]}, "definitions": "The barrier for holes is the channel's valence edge less the insulator's, and that for electrons is the insulator's conduction edge less the channel's. By our own rule, the glass's valence edge passes over one filled level for every 20 anions, which in oxides usually puts it 0.2 to 0.7 eV under the highest, and with nitrogen can put it further. Its conduction edge passes over up to as many empty levels that are spread over fewer than ten atoms.", "run_times": ["r²SCAN and HSE06 on the channel's crystal (8 atoms): 8 s on 16 vCPUs (Intel Xeon).", "melt, quench and vibrations of the glass with PET-MAD, 6 runs (101 atoms): 2,441 to 2,555 s each on 4 vCPUs (AMD EPYC).", "r²SCAN relaxation of the glass in the DFT code, 6 runs (101 atoms): 226 to 687 s each on 16 vCPUs (AMD EPYC, Intel Xeon).", "levels of the glass in the DFT code, once with HSE06 and twice with dielectric-dependent PBE0, 6 runs (101 atoms): 217 to 261 s each on 16 vCPUs (AMD EPYC).", "melt and quench of the insulator on the channel with PET-MAD, 10 runs (276 atoms): 920 to 2,690 s each on 16 vCPUs (AMD EPYC, Intel Xeon).", "r²SCAN relaxation of the stack in the DFT code, 10 runs (372 atoms): 213 to 1,163 s each on 16 vCPUs (AMD EPYC, Intel Xeon)."]}